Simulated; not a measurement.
{"formula": "La2CuNiO6", "space_group": "P-1", "property": "magnetic ground state among collinear orders", "method": {"name": "r²SCAN+U (U = 2.4 eV on Ni)", "program": "dft", "known_error": "On oxides and halides with a U in our tests, it told rightly whether a magnet has a net moment or is an antiferromagnet in 158 of 184, missed measured ordered moments by 0.3 μB on average, and gave an order to 10 of 11 that really have none. Its competing phases and elements may have used one too. Put on one zero, their energies agreed within 0.13 meV per atom in nine of ten, but about one magnetic run in fifty ended in another state."}, "notes": ["The moments are spins alone, and a site's is that within a sphere whose radius is about 0.4 of its atom's shortest bond.", "A label such as O1 counts that element's sites, in the structure's order.", "r²SCAN binds monovalent Cu in oxides too weakly against divalent Cu and the metal, by about 0.1 eV for each Cu atom in our test against measurement. So it makes Cu₂O unstable against CuO and Cu, though the real one is stable."], "caution": "Some of these results are doubtful; see the notes after them.", "structure": {"cell": {"a": 5.401, "b": 5.407, "c": 5.426, "alpha": 91.71, "beta": 119.63, "gamma": 118.14}, "sites": [["La", "2i", 0.4982, 0.7478, 0.2499], ["Cu", "1a", 0, 0, 0], ["Ni", "1g", 0, 0.5, 0.5], ["O", "2i", 0.0156, 0.2942, 0.7879], ["O", "2i", 0.0642, 0.8127, 0.7458], ["O", "2i", 0.4935, 0.7206, 0.7077]], "relaxed_in": "r²SCAN+U (U = 2.4 eV on Ni)", "starting_structure": "a calculated one from the Alexandria database"}, "values": {"magnetic_order": "antiferromagnetic", "kind_of_order_is_decided_in_this_method": false, "net_moment_μB_per_formula_unit": 0.0, "site_moments_μB": {"Cu": [0.77, -0.77], "Ni": [0.9, -0.9], "O1": [0.12, -0.12], "O2": [0.04, -0.04], "O3": [0.12, -0.12]}, "list_of_orders": [{"order": "Cu opposed to Ni (spins opposed in all of the Cu–Ni pairs at 3.85 Å and none of the Cu–Cu pairs at 5.40 Å)", "energy_meV_per_magnetic_atom": 0}, {"order": "the ground state's order (spins opposed in 2/3 of the Cu–Ni pairs at 3.85 Å and 2/3 of the Cu–Cu pairs at 5.40 Å)", "energy_meV_per_magnetic_atom": 16.1}, {"order": "spins opposed in half of the Cu–Ni pairs at 3.85 Å and 1/3 of the Cu–Cu pairs at 5.40 Å (0.5 μB on Cu)", "energy_meV_per_magnetic_atom": 49}]}, "ground_state": {"method": "r²SCAN+U", "program": "dft", "energy_above_hull_meV_per_atom": 24}, "notes_on_the_results": {"notes": ["By their coarse meshes of k-points, the list's energies can be several meV off.", "The crystal's relaxation began in space group R-3 with 10 atoms in the primitive cell, and didn't keep that symmetry.", "The magnetic order is undecided, since the lowest states are too close to rank with confidence. One of them has a net moment of 1.0 μB per formula unit, and the values are for another. Spins are parallel out to 3.77 Å, and opposed in all of the Cu–Ni pairs at 3.89 Å and in all of the Cu–Cu pairs at 5.40 Å. The spins form alternating (1 1 −1) layers, 2.8 Å apart. The pairs that O bridges at over 140° are Cu–O–Ni at 3.77 Å (158°), all parallel; and Cu–O–Ni at 3.89 Å (165°), all opposed.", "This is the lowest state found from eight collinear starts. The list's distances and energies, per Cu or Ni atom, are from rougher runs with fewer k-points, on the structure relaxed from parallel spins. With the two compared states relaxed and with the full k-points, this state lies 2.1 meV per Cu or Ni atom below the state that parallel spins led to. The order that is lowest in the list ends 2.1 meV per Cu or Ni atom above this one. Some spins of a parallel start turned over by themselves, so there is no relaxed parallel state to compare with. The list leaves out further states, from +52 up.", "This order ends lower than in the list, after a relaxation that strains the crystal by up to 2.2% and shifts atoms by up to 0.16 Å.", "The electrons with a U may settle in several states, and this is the lowest that a search found in this cell.", "The crystal comes out as a metal with its U, which suits insulators: a U favours moments, and an order of charges or orbitals that would open a gap can be missed."]}}